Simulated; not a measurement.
{"formula": "Mg3RuGa2", "space_group": "Immm", "property": "Bader charges", "method": {"name": "r²SCAN, with Bader's analysis of the density", "program": "our DFT code", "known_error": "In our tests on over 100 crystals, our DFT code's and VASP's mean charges of an element differed by 0.01 e in the median, and by about 0.3 e at most, in perchlorates, where our DFT code's match a calculation with all the electrons."}, "notes": ["Sites are numbered by element in the order of the structure's list, and are given only where an element's atoms differ by 0.05 e or more.", "A Bader charge is not an oxidation state: in a salt it's usually smaller, and in an alloy it also counts how the atoms share the space.", "Our own script averages the atoms' charges, and gives any maximum of the density on a bond between two like atoms of a non-metal or metalloid to those atoms.", "Electrons between the atoms, as in an electride, count as an atom's unless the density has a maximum there."], "values": {"mean_charges_e": {"Mg": 1.52, "Ru": -1.68, "Ga": -1.44}, "charges_of_unlike_sites_e": {"Mg1": 1.56, "Mg2": 1.49}, "mean_basin_volumes_Å3": {"Mg": 6.8, "Ru": 27.1, "Ga": 29.4}}, "structure": {"cell": {"a": 3.275, "b": 4.374, "c": 14.832}, "sites": [["Mg", "2a", 0, 0, 0], ["Mg", "4j", 0.5, 0, 0.1832], ["Ru", "2c", 0.5, 0.5, 0], ["Ga", "4j", 0.5, 0, 0.371]], "relaxed_in": "r²SCAN", "starting_structure": "a calculated one from the Alexandria database"}, "ground_state": {"method": "r²SCAN", "program": "our DFT code", "energy_above_hull_meV_per_atom": 37, "magnetic_order": "none"}, "run_times": {"this_property": ["Our DFT code, r²SCAN single point with Bader charges (6 atoms, 972 k-points): 21 s on 4 vCPUs (AMD EPYC)."]}}